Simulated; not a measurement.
{"material": "amorphous Ge₄₀S₂₁Te₂₁Se₁₈", "nominal_atomic_percent": {"Ge": 40.0, "S": 21.0, "Se": 18.0, "Te": 21.0}, "how_its_cells_were_made": "A learned potential (a NEP) cooled 6 melts of about 100 atoms (starting temperature 1200 K) at 0.7 K/ps, under 0.3 GPa, and another, PET-MAD, annealed them. VASP, in r²SCAN+rVV10 without spin, then relaxed each glass's atoms and volume at 0 K. The melts were cooled under a load, which was chosen to bring six trial glasses near their measured densities. So fast a quench leaves more disorder than a real glass has, and the composition may really crystallise or unmix.", "cell": "Number 2 of 6. One cell's values scatter about the glass's.", "atoms_in_the_cell": {"Ge": 40, "S": 21, "Se": 18, "Te": 21}, "structure": {"method": "A learned potential's quench, last relaxed in r²SCAN+rVV10 by our DFT code.", "cubic_cell_side_angstrom": 14.067, "positions_angstrom": {"Ge": [[9.53, 0.54, 6.29], [1.49, 8.2, 3.0], [9.61, 8.53, 9.49], [1.17, 7.87, 9.01], [11.15, 12.49, 3.83], [8.77, 12.74, 1.28], [7.15, 6.83, 7.39], [2.25, 11.1, 5.01], [13.96, 0.32, 5.55], [14.04, 0.86, 11.9], [6.04, 11.33, 13.37], [12.98, 9.31, 10.78], [2.93, 12.94, 0.78], [2.09, 2.67, 2.8], [7.35, 4.87, 2.31], [11.56, 1.63, 9.32], [12.17, 7.53, 3.73], [4.99, 8.21, 12.4], [9.9, 4.95, 9.63], [4.7, 0.21, 5.38], [10.43, 12.01, 10.19], [10.6, 2.12, 11.52], [3.66, 5.6, 12.69], [3.08, 4.37, 8.35], [0.58, 11.23, 3.08], [7.68, 1.2, 2.97], [7.7, 10.82, 7.63], [0.56, 12.55, 11.35], [13.76, 5.26, 1.89], [8.68, 7.7, 4.31], [1.34, 0.37, 3.52], [5.12, 13.49, 8.78], [1.22, 2.34, 13.51], [8.36, 1.13, 8.99], [4.53, 2.94, 10.28], [0.72, 0.11, 8.01], [6.53, 8.41, 1.27], [2.54, 2.85, 6.4], [7.48, 4.15, 12.62], [3.92, 13.09, 11.2]], "S": [[2.91, 0.69, 7.07], [7.02, 7.74, 13.25], [4.42, 6.67, 10.85], [3.42, 7.53, 13.84], [12.36, 5.29, 3.63], [0.58, 9.63, 1.5], [0.48, 13.14, 1.79], [10.5, 6.75, 8.43], [10.31, 10.38, 8.41], [3.21, 13.09, 3.9], [3.11, 1.23, 10.99], [8.05, 1.9, 5.02], [0.02, 8.18, 4.72], [5.21, 10.25, 1.12], [2.21, 12.0, 12.76], [12.83, 11.31, 11.87], [10.74, 11.77, 1.77], [5.14, 10.27, 11.57], [10.67, 8.34, 5.17], [12.86, 11.3, 4.52], [5.3, 13.39, 13.27]], "Se": [[1.51, 4.56, 12.51], [0.93, 8.23, 11.38], [6.19, 2.79, 2.06], [11.07, 4.49, 11.7], [1.93, 5.91, 2.43], [8.53, 9.12, 2.35], [8.43, 11.39, 13.4], [13.16, 6.71, 0.11], [3.1, 1.5, 0.68], [5.2, 3.95, 13.44], [9.45, 0.97, 1.39], [7.04, 8.67, 5.71], [11.72, 13.47, 8.5], [4.0, 2.9, 4.51], [3.42, 9.14, 3.97], [0.23, 2.81, 5.76], [11.82, 0.61, 12.89], [7.22, 8.68, 9.25]], "Te": [[0.7, 5.51, 8.12], [13.2, 9.25, 8.19], [8.65, 5.08, 4.57], [13.31, 2.83, 1.13], [11.3, 7.98, 1.31], [7.6, 12.68, 9.81], [5.42, 6.57, 2.69], [11.63, 0.98, 4.39], [9.11, 5.07, 0.39], [10.66, 8.52, 11.84], [5.99, 2.01, 8.07], [7.42, 5.3, 10.26], [13.95, 2.52, 9.94], [8.04, 1.58, 11.91], [5.15, 11.72, 6.77], [9.14, 12.09, 5.35], [6.56, 12.96, 2.7], [3.42, 8.78, 8.05], [1.78, 11.94, 9.15], [10.7, 3.42, 7.63], [4.35, 6.38, 6.93]]}}, "density": {"method": "The volume that VASP's r²SCAN+rVV10 gave after the learned potential's quench.", "known_error": "It was about 4% under the measured density in 32 chalcogenide glasses and films.", "g_per_cm3": 4.58}, "thermal_conductivity": {"method": "Calculated by the harmonic theory of Allen and Feldman, in r²SCAN+rVV10 without spin, by our plane-wave PAW DFT code. That relaxed the cell's atoms again at its volume, to 0.003 eV/Å, and found its force constants by perturbation theory, at 300 eV and Γ. They were interpolated to 4×4×4 wavevectors, with the long-ranged forces of the Born charges. A mode's diffusivity sums its couplings to the others by the heat flux, and we gave that sum's delta function a Gaussian's standard deviation of 0.44 meV, which is four spacings of the lower half of the modes. The modes have Bose–Einstein statistics, and the structure is frozen at every temperature. Anharmonicity, the long free paths of sound waves, any electrons' heat and a film's interfaces are left out.", "known_error": "It usually reads low, and it failed its check on changes. For about 35 chalcogenide glasses and films at room temperature, it gave a median of about 0.75 of the measured value, and 0.6 to 1.15 for eight in ten. Most bulk selenides read about 0.7, as did Ge₂Sb₂Te₅, the best-measured film, while one laboratory's films and two Te-rich glasses mostly read high. It followed the changes among bulk Ge–Ga–Se glasses, but among like tellurides it did worse than assuming none. Other temperatures are unchecked, and many such glasses soften or crystallise below 600 K.", "at_300_k_w_per_m_k": 0.174, "along_x_y_and_z_at_300_k_w_per_m_k": [0.177, 0.194, 0.151], "by_temperature_w_per_m_k": {"100 K": 0.155, "150 K": 0.166, "200 K": 0.171, "250 K": 0.173, "300 K": 0.174, "400 K": 0.175, "500 K": 0.176, "600 K": 0.176}}, "dielectric_response": {"method": "Perturbation theory in r²SCAN+rVV10 by our DFT code, on one shifted k-point, with the ions' part from the harmonic modes at Γ. One soft mode can dominate that part in a cell.", "known_error": "These weren't checked against measurements, and defect levels in a quenched cell's gap can inflate them. In 99 chalcogenide cells the electronic constant was a median 6% above that of a method in VASP, and the static one 9%. In this cell, the program warned that the k-points may be too few for this response.", "electronic_dielectric_constant": 11.0, "static_dielectric_constant": 23.7, "mean_born_charges_e": {"Ge": 2.35, "S": -2.05, "Se": -1.66, "Te": -1.01}}, "run_times": ["r²SCAN+rVV10 relaxation, perturbation theory with a field and Allen–Feldman sums in our DFT code (100 atoms): 820 s on 16 vCPUs (AMD EPYC)."]}